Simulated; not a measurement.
{"reaction": "[Bi(H₃SiO₄)(H₂O)₇]²⁺ + H₃SiO₄⁻ ⇌ [Bi(H₃SiO₄)₂(H₂O)₃]⁺ + 4 H₂O", "what": "Binding of H₃SiO₄⁻, to give Bi(III) with 2 × silicate, at a net charge of +1", "ligand": {"name": "silicate", "as_a_neutral_molecule": "H₄SiO₄", "SMILES_without_its_movable_protons,_and_with_its_donors_numbered": "[O-:1][Si]([O-:2])([O-:3])[O-:4]"}, "about": "An equilibrium in water at 25 °C and infinite dilution, of the sort that decides what wet etches, cleans and polishes dissolve and keep in solution. A complex here has one central atom, and is given in its lowest form found, with whatever number of bound waters that has. Ions and ligands are crossed to fill series, so many of these species would really precipitate, polymerise or react further, or form too slowly to be seen, and none of that is considered.", "series": ["Binding of H₃SiO₄⁻, to give M(III) with 2 × silicate, at a net charge of +1", "Binding of L, with a charge of −1, to give Bi(III) with 2 × L, at a net charge of +1", "Binding of H₃SiO₄⁻, to give Bi(III) with n × silicate, at a net charge of +3 − n"], "method": {"solvent": "There are two models of the water, both inside a continuum. The fuller one gives each solute 12 explicit outer waters, beyond any that are bound to its centre. The other has no outer waters. The continuum has no hydrogen bonds, and hydrates small or highly charged ions too weakly, so without outer waters a reaction that neutralises charge is often too favourable by many powers of ten.", "structures": "The learned potential OrbMol-v2, with a cheap continuum and corrections from DFT, searched the number of bound waters, the donors, the protons' places, the shape and the conformation. The lowest forms were then relaxed in B3LYP-D4 by PySCF, in C-PCM water with SMD's radii, with def2-SVP on H to F, def2-TZVP on heavier atoms (less the main groups' f functions), and diffuse functions on N, chalcogens and halogens. They were ranked by their free energy in ωB97M-V, the main method, less 8 kJ/mol for each bound water, which is our estimate of its gain from outer waters. The lowest was given outer waters, as were any close second and any likely form with one or two more bound waters, which may last only among outer ones. The lowest of those was then taken, by that method and the potential's vibrations, or by DFT's own where those were in doubt. It's used in every method. The model with no outer waters uses the form from which that cluster was begun, which needn't be its own lowest. Except under its clusters, a species is described below as it is with no outer waters.", "outer_waters": "The learned potential searched about 250 arrangements of the outer waters on that form, and B3LYP-D4 relaxed the whole of the likeliest cluster in which the solute keeps its protons and ligands. Its vibrations are from one-sided differences of DFT's forces, less the potential's estimate of their anharmonic error. A solute X has the chemical potential of X(H₂O)₁₂, less that of (H₂O)₁₂ at a twelfth of the liquid's concentration. One minimum so stands for the liquid's many arrangements. Bound waters may come off as it relaxes, which leaves more than 12 outer ones, and those further ones are subtracted at water's own chemical potential. The solute's conformation isn't searched again among the waters, so it may keep an inner hydrogen bond that they would really open. A free ligand, or an ion with only water's ligands, usually has the mean of two or three independent searches. Any CCSD(T) value with outer waters is ωB97M-V's, plus what CCSD(T) changes in the reaction without them, in which each proton is for this counted as H₃O⁺ less H₂O. There is none if a species has another form among the waters.", "free_energies": "All methods share the terms for nuclear motion: a rigid rotor with B3LYP-D4's unscaled harmonic vibrations, from differences of its forces, with Grimme's free-rotor entropy for modes under about 100 cm⁻¹. Small imaginary wavenumbers, which waters' nearly free turns often give, count as real. The terms include the spin's multiplicity and the symmetry number, which for a complex and its clusters is that of its donors on the nearest ideal polyhedron, halved if it's chiral and its ligand isn't. A linear complex has the whole molecule's, if that is larger. Other forms, conformers and orbital degeneracy aren't counted. Solutes are at 1 mol/L, and water is the pure liquid.", "energies": "Final energies are single points by PySCF, in the def2-TZVPD basis with density fitting, in SMD's continuum of water at 25 °C, with SMD18's radii for Br and I and at least 2 Å for each metal. Elements past Kr have def2's scalar-relativistic core potentials, and there is no other relativity, no spin–orbit coupling and no counterpoise correction. The second continuum is C-PCM, with 1.2 times the van der Waals radii (1.32 Å for H, and at least 2.4 Å for metals) and no surface tensions. The values in a vacuum are on the same structures. There most ions with two or more negative charges don't bind their last electrons, which only the basis holds in.", "water": "With outer waters, a water molecule's chemical potential is the step from (H₂O)₁₂ to (H₂O)₁₃, by the means of about 16 searches of each. Without them, it's that of one molecule in the continuum, at 55.34 mol/L.", "properties": "Charges, spins and Wiberg's bond orders are of ωB97M-V's orbitals in SMD, in intrinsic atomic orbitals that are built on the free atoms' Hartree–Fock orbitals. The frontier levels are that calculation's too, where the lowest empty one is often a diffuse state, and the dipole is about the centre of mass.", "tests": "Of 464 species that were searched again with twice the starts, 13 came out over 14 kJ/mol lower with outer waters, which is 2.5 powers of ten in a constant, and 13 as much higher. The largest fall was 25 kJ/mol. Of 925 searches of outer waters on ions that had several, 1 ended over 25 kJ/mol above their middle one, or the lower of two. Such a stray is left out, but wouldn't be noticed in a complex with a ligand, which nearly always has only one. In 189 reactions with no outer waters, ωB97M-V/def2-QZVPPD was 2.9 kJ/mol from the main method on average (4.2% of their free energies' mean size). In 189 reactions with no outer waters, ωB97M-V by Psi4 was 0.9 kJ/mol from the main method on average (1.3% of their free energies' mean size).", "runs": "The runs below include those on rival forms, whose warnings needn't apply to the forms that are used."}, "doubts": ["Some of these results are doubtful; see the notes after them."], "results": [{"model": "with 12 outer waters", "equation": "[Bi(H₃SiO₄)(H₂O)₇]²⁺ + H₃SiO₄⁻ ⇌ [Bi(H₃SiO₄)₂(H₂O)₃]⁺ + 4 H₂O", "known_error": "Against 553 binding constants that were measured, or follow from measured constants, ωB97M-V's values with 12 outer waters were 2.5 powers of ten off on average (50% of their mean size), with a mean error of +1.8. The other methods' average misses were: PBE0-D3(BJ) 3.3, r²SCAN-D4 2.9, CCSD(T) 2.5 (on 131). Between like-charged cases that differ only in the ion or the ligand, the 2741 changes were off by 67% of their measured mean size, and 92% of the 1754 of a power of ten or more had the right sign. Within one oxidation state, the 2708 changes were off by 67% of their measured mean size, and 92% of the 1736 of a power of ten or more had the right sign. The check of ωB97M-V, whose marks were 2 powers of ten, 50% and 85%, was missed. For the 270 with a ligand that we class, like this one, as binding by one donor, the mean error was +0.3, with a standard deviation of 1.9. For the 137 with this case's charges, the mean error was +1.3, with a standard deviation of 2.0. For the 3 with this ion, the mean error was +3.4. For the 5 with this ligand, the mean error was −0.6, with a standard deviation of 1.7.", "scatter": "Independent searches of one solute's outer waters scatter by about 6 kJ/mol, which here is a standard deviation of about 1.5 in the value.", "log₁₀ K of binding": {"ωB97M-V": 10.2, "PBE0-D3(BJ)": 11.3, "r²SCAN-D4": 8.5}, "agreement": "The 3 methods agree in sign, and span 2.8, or 27% of ωB97M-V's value. They share the structures and the model of the water, whose errors aren't in that spread."}, {"model": "with no outer waters", "equation": "[Bi(H₃SiO₄)(H₂O)₇]²⁺ + H₃SiO₄⁻ ⇌ [Bi(H₃SiO₄)₂(H₂O)₃]⁺ + 4 H₂O", "known_error": "Against 553 binding constants that were measured, or follow from measured constants, ωB97M-V's values with no outer waters were 9.3 powers of ten off on average (185% of their mean size), with a mean error of +9.3. The other methods' average misses were: PBE0-D3(BJ) 10.0, r²SCAN-D4 10.1, LC-ωPBE-D3(BJ) 10.4, CCSD(T) 9.1 (on 188). Between like-charged cases that differ only in the ion or the ligand, the 2741 changes were off by 121% of their measured mean size, and 93% of the 1754 of a power of ten or more had the right sign. Within one oxidation state, the 2708 changes were off by 120% of their measured mean size, and 93% of the 1736 of a power of ten or more had the right sign. The check of ωB97M-V, whose marks were 2 powers of ten, 50% and 85%, was missed. For the 270 with a ligand that we class, like this one, as binding by one donor, the mean error was +6.9, with a standard deviation of 5.1. For the 137 with this case's charges, the mean error was +7.7, with a standard deviation of 4.2. For the 3 with this ion, the mean error was +9.9. For the 5 with this ligand, the mean error was +8.7, with a standard deviation of 4.0.", "log₁₀ K of binding": {"ωB97M-V": 18.4, "PBE0-D3(BJ)": 19.0, "r²SCAN-D4": 17.2, "LC-ωPBE-D3(BJ)": 20.7}, "agreement": "The 4 methods agree in sign, and span 3.5, or 19% of ωB97M-V's value. They share the structures and the model of the water, whose errors aren't in that spread.", "in_another_continuum": {"ωB97M-V in C-PCM": 20.8}}], "free_energy's_parts_kJ_per_mol": {"ωB97M-V energy in a vacuum": -750.9, "ωB97M-V SMD solvation": 700.9, "B3LYP-D4 nuclear motion, with spin and symmetry": -54.8, "total with no outer waters": -104.8, "ωB97M-V change to the model with outer waters": 46.3, "total with 12 outer waters": -58.4}, "second_search": {"about": "The species were searched again, with twice the starts and other random numbers, and their outer waters once more. The record's other values are the first search's.", "equation": "[Bi(H₃SiO₄)(H₂O)₅]²⁺ + H₃SiO₄⁻ ⇌ [Bi(H₃SiO₄)₂(H₂O)₃]⁺ + 2 H₂O", "ωB97M-V's log₁₀ K of binding": {"with 12 outer waters": 6.6, "with no outer waters": 16.8}, "ωB97M-V_free_energy_above_the_first_search's_form_with_no_outer_waters_kJ_per_mol": {"[Bi(H₃SiO₄)(H₂O)₇]²⁺": -4.6, "H₃SiO₄⁻": -1.4, "[Bi(H₃SiO₄)₂(H₂O)₃]⁺": 3.0}}, "species": [{"species": "[Bi(H₃SiO₄)(H₂O)₇]²⁺", "spin": "singlet", "coordination_number": 8, "shape": "dodecahedral", "bonds_to_the_centre": [{"donor": "O of H₃SiO₄", "B3LYP-D4_lengths_Å": [2.204], "ωB97M-V_bond_orders": [0.52]}, {"donor": "H₂O", "B3LYP-D4_lengths_Å": [2.529, 2.533, 2.535, 2.536, 2.54, 2.708, 2.71], "ωB97M-V_bond_orders": [0.22, 0.22, 0.22, 0.23, 0.22, 0.14, 0.14]}], "ωB97M-V_charges_e": {"Bi": 1.81, "H₃SiO₄": -0.55, "H₂O, on average": 0.11}, "the_ligands'_movable_protons_are_on": {"O": 3}, "most_positive_proton": {"on": "O", "ωB97M-V_charge_e": 0.431, "B3LYP-D4_bond_length_Å": 0.972}, "ωB97M-V_levels_eV": {"highest filled": -10.618, "lowest empty": 0.426}, "ωB97M-V_dipole_D": 13.67, "ωB97M-V_SMD_solvation_energy_kJ_per_mol": -888.0, "B3LYP-D4_zero_point_energy_kJ_per_mol": 567.6, "symmetry_number": 1, "searched": {"relaxations by the learned potential": 660, "constitutions ranked by DFT": 63, "forms that DFT began to relax": 14}, "other_forms": [{"form": "[Bi(H₃SiO₄)(H₂O)₅]²⁺", "spin": "singlet", "shape": "pentagonal pyramidal", "donors": {"O of H₃SiO₄": 1, "H₂O": 5}, "the_ligands'_movable_protons_are_on": {"O": 3}, "free_energy_above_it_with_no_outer_waters_kJ_per_mol": {"ωB97M-V": -6.6, "PBE0-D3(BJ)": -6.3, "r²SCAN-D4": -0.9, "LC-ωPBE-D3(BJ)": -12.5}}, {"form": "[Bi(H₃SiO₄)(H₂O)₆]²⁺", "spin": "singlet", "shape": "pentagonal bipyramidal", "donors": {"O of H₃SiO₄": 1, "H₂O": 6}, "the_ligands'_movable_protons_are_on": {"O": 3}, "free_energy_above_it_with_no_outer_waters_kJ_per_mol": {"ωB97M-V": 3.4, "PBE0-D3(BJ)": 3.1, "r²SCAN-D4": 6.8, "LC-ωPBE-D3(BJ)": 0.4}}], "forms_compared_with_outer_waters": {"about": "Each is from its own search, and as DFT left it. Their free energies are by ωB97M-V and the learned potential's vibrations, and are unsure by about 10 kJ/mol. ", "forms": [{"form": "[Bi(H₃SiO₄)(H₂O)₇]²⁺", "spin": "singlet", "shape": "dodecahedral", "donors": {"O of H₃SiO₄": 1, "H₂O": 7}, "the_ligands'_movable_protons_are_on": {"O": 3}, "free_energy_kJ_per_mol": 0}, {"form": "[Bi(H₃SiO₄)(H₂O)₅]²⁺", "spin": "singlet", "shape": "pentagonal pyramidal", "donors": {"O of H₃SiO₄": 1, "H₂O": 5}, "the_ligands'_movable_protons_are_on": {"O": 3}, "free_energy_kJ_per_mol": 2}]}, "its_clusters_with_outer_waters": [{"hydrogen_bonds_given_to_the_outer_waters": 14, "hydrogen_bonds_taken_from_them": 7, "ωB97M-V_charge_on_them_e": 0.5, "B3LYP-D4_bonds_to_the_centre_Å": {"O of H₃SiO₄": [2.246], "H₂O": [2.479, 2.558, 2.587, 2.595, 2.606, 2.681, 2.753]}, "ωB97M-V_chemical_potential_less_that_with_no_outer_waters_kJ_per_mol": -6.4}]}, {"species": "H₃SiO₄⁻", "spin": "singlet", "the_ligands'_movable_protons_are_on": {"O": 3}, "most_positive_proton": {"on": "O", "ωB97M-V_charge_e": 0.409, "B3LYP-D4_bond_length_Å": 0.968}, "ωB97M-V_most_negative_donor's_charge_e": -1.24, "ωB97M-V_levels_eV": {"highest filled": -9.673, "lowest empty": 0.75}, "ωB97M-V_dipole_D": 2.56, "ωB97M-V_SMD_solvation_energy_kJ_per_mol": -328.1, "B3LYP-D4_zero_point_energy_kJ_per_mol": 118.1, "symmetry_number": 3, "searched": {"relaxations by the learned potential": 176, "constitutions ranked by DFT": 1, "forms that DFT began to relax": 5}, "its_clusters_with_outer_waters": [{"hydrogen_bonds_given_to_the_outer_waters": 3, "hydrogen_bonds_taken_from_them": 6, "ωB97M-V_charge_on_them_e": -0.26, "ωB97M-V_chemical_potential_less_that_with_no_outer_waters_kJ_per_mol": -28.3}, {"hydrogen_bonds_given_to_the_outer_waters": 3, "hydrogen_bonds_taken_from_them": 6, "ωB97M-V_charge_on_them_e": -0.26, "ωB97M-V_chemical_potential_less_that_with_no_outer_waters_kJ_per_mol": -24.0}, {"hydrogen_bonds_given_to_the_outer_waters": 3, "hydrogen_bonds_taken_from_them": 6, "ωB97M-V_charge_on_them_e": -0.25, "ωB97M-V_chemical_potential_less_that_with_no_outer_waters_kJ_per_mol": -29.5}]}, {"species": "[Bi(H₃SiO₄)₂(H₂O)₃]⁺", "spin": "singlet", "coordination_number": 5, "shape": "irregular, and nearest to square pyramidal", "opposite_each_other": ["H₂O and H₂O"], "bonds_to_the_centre": [{"donor": "O of H₃SiO₄", "B3LYP-D4_lengths_Å": [2.126, 2.16], "ωB97M-V_bond_orders": [0.6, 0.57]}, {"donor": "H₂O", "B3LYP-D4_lengths_Å": [2.451, 2.479, 2.686], "ωB97M-V_bond_orders": [0.27, 0.26, 0.16]}], "ωB97M-V_charges_e": {"Bi": 1.84, "H₃SiO₄, on average": -0.57, "H₂O, on average": 0.1}, "the_ligands'_movable_protons_are_on": {"O": 6}, "most_positive_proton": {"on": "O", "ωB97M-V_charge_e": 0.437, "B3LYP-D4_bond_length_Å": 0.973}, "ωB97M-V_levels_eV": {"highest filled": -11.013, "lowest empty": 0.491}, "ωB97M-V_dipole_D": 11.99, "ωB97M-V_SMD_solvation_energy_kJ_per_mol": -392.0, "B3LYP-D4_zero_point_energy_kJ_per_mol": 442.2, "symmetry_number": 1, "searched": {"relaxations by the learned potential": 308, "constitutions ranked by DFT": 32, "forms that DFT began to relax": 9}, "other_forms": [{"form": "[Bi(H₃SiO₄)₂(H₂O)₄]⁺", "spin": "singlet", "shape": "octahedral", "donors": {"O of H₃SiO₄": 2, "H₂O": 4}, "the_ligands'_movable_protons_are_on": {"O": 6}, "free_energy_above_it_with_no_outer_waters_kJ_per_mol": {"ωB97M-V": 14.7, "PBE0-D3(BJ)": 12.1, "r²SCAN-D4": 11.9, "LC-ωPBE-D3(BJ)": 15.5}}, {"form": "[Bi(H₃SiO₄)₂(H₂O)₂]⁺", "spin": "singlet", "shape": "seesaw", "donors": {"O of H₃SiO₄": 2, "H₂O": 2}, "the_ligands'_movable_protons_are_on": {"O": 6}, "free_energy_above_it_with_no_outer_waters_kJ_per_mol": {"ωB97M-V": 15.4, "PBE0-D3(BJ)": 13.4, "r²SCAN-D4": 17.1, "LC-ωPBE-D3(BJ)": 12.4}}], "B3LYP-D4_harmonic_wavenumbers_cm⁻¹": "26 31 54 58 72 95 107 114 119 130 141 154 160 164 177 179 184 204 217 223 229 235 269 280 315 320 328 334 343 345 376 383 398 409 435 439 458 465 562 583 629 732 766 787 798 811 825 830 854 876 898 915 916 924 971 1019 1064 1557 1583 1584 3349 3445 3512 3728 3778 3803 3804 3805 3808 3811 3811 3817", "B3LYP-D4_atoms_Å": "Bi 0.000 0.000 0.000; O 1.652 -0.851 1.100; Si 3.250 -0.835 0.908; O 3.999 0.524 1.412; O 4.007 -1.995 1.792; O 3.488 -1.104 -0.716; O 1.315 1.500 -0.738; Si 1.779 2.998 -0.421; O 2.627 3.702 -1.632; O 0.414 3.865 -0.089; O 2.815 2.939 0.859; O -0.057 1.310 2.072; O 1.071 -1.113 -1.939; O -1.694 2.066 -0.278; H 2.027 -1.197 -1.687; H -1.116 2.861 -0.256; H 3.589 1.397 1.214; H -0.938 1.648 2.307; H 2.169 3.924 -2.457; H 3.775 -2.919 1.618; H 3.346 3.715 1.094; H 0.451 4.830 -0.009; H 4.380 -1.042 -1.089; H 0.247 0.792 2.837; H -2.093 2.062 -1.163; H 0.749 -2.020 -2.069", "forms_compared_with_outer_waters": {"about": "Each is from its own search, and as DFT left it. Their free energies are by ωB97M-V and the learned potential's vibrations, and are unsure by about 10 kJ/mol. ", "forms": [{"form": "[Bi(H₃SiO₄)₂(H₂O)₃]⁺", "spin": "singlet", "shape": "square pyramidal", "donors": {"O of H₃SiO₄": 2, "H₂O": 3}, "the_ligands'_movable_protons_are_on": {"O": 6}, "free_energy_kJ_per_mol": 0}, {"form": "[Bi(H₃SiO₄)₂(H₂O)₄]⁺", "spin": "singlet", "shape": "octahedral", "donors": {"O of H₃SiO₄": 2, "H₂O": 4}, "the_ligands'_movable_protons_are_on": {"O": 6}, "free_energy_kJ_per_mol": 1}]}, "its_clusters_with_outer_waters": [{"hydrogen_bonds_given_to_the_outer_waters": 9, "hydrogen_bonds_taken_from_them": 5, "ωB97M-V_charge_on_them_e": 0.5, "B3LYP-D4_bonds_to_the_centre_Å": {"O of H₃SiO₄": [2.116, 2.165], "H₂O": [2.354, 2.519, 2.696]}, "ωB97M-V_chemical_potential_less_that_with_no_outer_waters_kJ_per_mol": -23.5}], "the_first_cluster's_B3LYP-D4_atoms_Å": "Bi 0.000 0.000 0.000; O 1.356 -1.405 0.934; Si 2.900 -1.782 0.659; O 4.004 -0.717 1.217; O 3.288 -3.156 1.472; O 3.101 -2.006 -0.978; O 1.709 0.959 -0.797; Si 2.700 2.195 -0.521; O 3.741 2.301 -1.790; O 1.768 3.532 -0.321; O 3.698 1.952 0.757; O 0.390 1.171 2.004; O 0.625 -1.321 -2.052; O -0.836 2.538 -0.353; H 1.559 -1.570 -1.848; H 0.005 3.050 -0.346; H 3.907 0.247 1.029; H -0.397 1.696 2.302; H 3.307 2.351 -2.688; H 2.811 -3.995 1.229; H 3.430 2.188 1.691; H 2.157 4.358 0.070; H 3.766 -1.421 -1.441; H 0.802 0.695 2.774; H -1.148 2.538 -1.297; H 0.150 -2.191 -2.158; O -0.336 -3.802 -2.363; H -0.850 -4.136 -1.612; H 0.570 -4.174 -2.242; O 2.837 -2.389 4.122; H 3.006 -2.766 3.227; H 2.216 -3.005 4.540; O -1.773 2.756 2.214; H -2.620 2.310 2.366; H -1.661 2.776 1.235; O 2.069 -5.403 0.647; H 2.101 -5.197 -0.318; H 1.126 -5.446 0.867; O -1.607 2.298 -2.929; H -0.917 1.718 -3.336; H -1.599 3.111 -3.455; O 1.748 0.120 4.066; H 2.139 -0.793 4.057; H 1.332 0.216 4.936; O 3.174 2.398 3.312; H 2.547 3.118 3.482; H 2.716 1.585 3.630; O 2.300 -4.474 -1.930; H 2.885 -4.895 -2.578; H 2.707 -3.603 -1.709; O 0.348 0.638 -3.940; H 0.106 0.229 -4.785; H 0.469 -0.112 -3.306; O 2.504 2.332 -4.159; H 1.727 1.723 -4.092; H 2.127 3.201 -4.366; O 4.815 -0.323 -2.163; H 4.892 -0.461 -3.119; H 4.493 0.601 -2.064; O 2.867 5.720 0.782; H 2.300 6.130 1.455; H 3.042 6.430 0.144"}], "notes_on_the_results": {"doubts": ["[Bi(H₃SiO₄)₂(H₂O)₃]⁺: In a cluster with outer waters: It has an imaginary wavenumber of 108i cm⁻¹, which was counted as real, so it may not be a minimum."]}, "run_times": ["a search by a learned potential (OrbMol-v2, with a cheap continuum), with single points by B3LYP-D4 in C-PCM water in PySCF (30 atoms): 267 s on 16 vCPUs (Intel Xeon).", "relaxation of the likeliest forms by B3LYP-D4 in C-PCM water, in PySCF, 4 runs (24 to 27 atoms): 236 to 1,213 s each on 8 vCPUs (AMD EPYC, Intel Xeon).", "a search by a learned potential (OrbMol-v2, with a cheap continuum), with single points and forces by B3LYP-D4 in C-PCM water in PySCF, 6 runs (8 to 35 atoms): 79 to 1,843 s each on 16 vCPUs (AMD EPYC, Intel Xeon).", "relaxation of the likeliest forms by B3LYP-D4 in C-PCM water, in PySCF, 4 runs (30 to 35 atoms): 318 to 2,542 s each on 16 vCPUs (AMD EPYC, Intel Xeon).", "a search by a learned potential (OrbMol-v2, with a cheap continuum), with single points by B3LYP-D4 in C-PCM water in PySCF, 2 runs (3 to 8 atoms): 18 to 67 s each on 8 vCPUs (AMD EPYC).", "relaxation of the likeliest forms by B3LYP-D4 in C-PCM water, in PySCF, 3 runs (3 to 8 atoms): 17 to 177 s each on 4 vCPUs (AMD EPYC, Intel Xeon).", "vibrations by B3LYP-D4 in C-PCM water, in PySCF, 3 runs (3 to 8 atoms): 5 to 91 s each on 4 vCPUs (AMD EPYC).", "def2-TZVPD single points in PySCF, in four functionals in SMD water, and in ωB97M-V also in C-PCM and a vacuum, 12 runs (3 to 24 atoms): 11 to 1,145 s each on 4 vCPUs (AMD EPYC, Intel Xeon).", "def2-TZVPD single points in PySCF, in four functionals in SMD water, and in ωB97M-V also in C-PCM and a vacuum, 17 runs (23 to 32 atoms): 445 to 1,798 s each on 8 vCPUs (AMD EPYC, Intel Xeon).", "vibrations by B3LYP-D4 in C-PCM water, in PySCF, 12 runs (23 to 30 atoms): 820 to 1,828 s each on 16 vCPUs (AMD EPYC, Intel Xeon).", "a search of outer waters by a learned potential (OrbMol-v2, with a cheap continuum), 14 runs (44 to 71 atoms): 609 to 2,041 s each on 32 vCPUs (AMD EPYC, Intel Xeon).", "relaxation with outer waters by B3LYP-D4 in C-PCM water, in PySCF, 10 runs (60 to 71 atoms): 570 to 2,647 s each on 32 vCPUs (AMD EPYC, Intel Xeon).", "def2-TZVPD single points in PySCF, in three functionals in SMD water, 8 runs (60 to 66 atoms): 1,013 to 1,601 s each on 32 vCPUs (AMD EPYC).", "vibrations with outer waters by B3LYP-D4 in C-PCM water, in PySCF, 19 runs (44 to 66 atoms): 1,371 to 5,891 s each on 32 vCPUs (AMD EPYC, Intel Xeon).", "relaxation with outer waters by B3LYP-D4 in C-PCM water, in PySCF, 4 runs (44 atoms): 348 to 768 s each on 16 vCPUs (AMD EPYC, Intel Xeon).", "def2-TZVPD single points in PySCF, in three functionals in SMD water, 4 runs (44 atoms): 480 to 598 s each on 16 vCPUs (AMD EPYC, Intel Xeon).", "vibrations by B3LYP-D4 in C-PCM water, in PySCF, 2 runs (29 atoms): 927 to 1,334 s each on 32 vCPUs (AMD EPYC).", "a search for forms with more bound waters by a learned potential (OrbMol-v2, with a cheap continuum), with single points by B3LYP-D4 in C-PCM water in PySCF, 2 runs (35 atoms): 194 to 406 s each on 8 vCPUs (AMD EPYC, Intel Xeon).", "def2-TZVPD single points in PySCF, in three functionals in SMD water, 2 runs (68 to 71 atoms): 1,254 to 1,264 s each on 60 vCPUs (Intel Xeon)."]}